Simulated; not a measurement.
{"formula": "Pd6ZnSb", "space_group": "P4/mmm", "property": "Bader charges", "method": {"name": "r²SCAN, with Bader's analysis of the density", "program": "our DFT code", "known_error": "In our tests on over 100 crystals, our DFT code's and VASP's mean charges of an element differed by 0.01 e in the median, and by about 0.3 e at most, in perchlorates, where our DFT code's match a calculation with all the electrons."}, "notes": ["A Bader charge is not an oxidation state: in a salt it's usually smaller, and in an alloy it also counts how the atoms share the space.", "Our own script averages the atoms' charges, and gives any maximum of the density on a bond between two like atoms of a non-metal or metalloid to those atoms.", "Electrons between the atoms, as in an electride, count as an atom's unless the density has a maximum there.", "The values leave out spin–orbit coupling."], "caution": "The crystal's structure or ground state is in some doubt; see the notes after the results.", "values": {"mean_charges_e": {"Pd": -0.21, "Zn": 0.56, "Sb": 0.71}, "mean_basin_volumes_Å3": {"Pd": 15.8, "Zn": 11.5, "Sb": 16.6}}, "structure": {"cell": {"a": 3.967, "c": 7.81}, "sites": [["Pd", "1a", 0, 0, 0], ["Pd", "1b", 0, 0, 0.5], ["Pd", "4i", 0, 0.5, 0.2428], ["Zn", "1c", 0.5, 0.5, 0], ["Sb", "1d", 0.5, 0.5, 0.5]], "relaxed_in": "r²SCAN", "starting_structure": "a calculated one, made by putting other elements into a structure from the Materials Project or the Crystallography Open Database and relaxing it with the learned potential PET-OMat"}, "ground_state": {"method": "r²SCAN", "program": "our DFT code", "energy_above_hull_meV_per_atom": 37, "magnetic_order": "none"}, "notes_on_the_results": {"notes": ["The remaining notes are on the crystal's structure and ground state.", "Another structure of this formula, one from Alexandria in space group P4/mmm too but with its atoms arranged differently, lies 6 meV per atom below the crystal."]}, "run_times": {"this_property": ["Our DFT code, r²SCAN single point with Bader charges (8 atoms, 810 k-points): 24 s on 4 vCPUs (AMD EPYC)."]}}